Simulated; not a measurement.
{"defect": "a dangling bond on Ge, backed by two O and one Ge", "passivant": "OH", "place": "1.2 Å into the amorphous GeO₂ from interface 1, Ge(001) under GeO₂", "stack": "GeO₂ on Ge(001) (model 2)", "series": ["one dangling bond's passivants (at H100, a dangling bond on Ge, backed by two O and one Ge) in a stack of GeO₂ on Ge(001) (model 2), by the passivant"], "model": "The clean cell has 192 atoms and is 11.4 × 11.4 Å in the plane. It repeats 18 Å of Ge and 10 Å of amorphous GeO₂, with no vacuum. In the plane the Ge has r²SCAN's lattice constant (a = 5.677 Å). The film is one small, fully bonded network of about 3.7 g/cm³, which stands in for the glass. The channel's atoms with one, two and three bonds to O number 3, 6 and 1 at interface 1, and 3, 3 and 4 at interface 2. The cell is one of 48 networks that were annealed by switching bonds under a model of springs, with four H atoms on chosen sorts of site. The learned potential PET-MAD relaxed the lowest, and r²SCAN chose among eight for a low energy, a clean gap, a small field in the channel and a usual density. The cell was aged until 47 anneals and pushes with PET-MAD proposed nothing that r²SCAN put 0.01 eV lower. r²SCAN then relaxed its atoms and its period. A real interface has many local structures, and this is only one.", "method": "Plane-wave PAW DFT in our DFT code, with waves that fade out about a cutoff of 510 eV and end at 561, the one k-point (¼, ¼, ¼) and 0.01 eV of Gaussian smearing. The meta-GGA r²SCAN and the screened hybrid HSE06 each relaxed all the atoms, at a fixed lattice. The learned potential PET-MAD, which knows no charge, relaxed 11 starts of the bare defect and 48 with the passivant, and proposed their forms. Rough neutral single points, and then the relaxed states' orbitals, suggested which charges could be stable with the Fermi level between about -1.6 and 1.9 eV on HSE06's scale below. No charge past ±4 was tried, nor past ±2 in a cell that differs from the clean one only by an O atom or an added H. r²SCAN relaxed the likeliest forms, and any that were built by rule, with the charge +1, 0 or −1 when bare and 0 with the passivant. In each charge that the passivated one held, it also relaxed any new form among the lowest two that another learned potential found from those forms and 32 or more distortions. For the passivated defect that search had two rounds, whose starts and forms are counted together, repeats included. The second had more and other distortions, and handed up to twice as many forms to r²SCAN. HSE06 relaxed the lowest of them, and further starts. Each charge's lowest state was then solved again with a free spin and a search for lower electronic states. A charge counts only if it stays at the defect, and its periodic images are removed by this study's own solution of Komsa and Pasquarello's model for layered dielectrics. The single points are only of the charges that HSE06 holds. So small a cell can't show a shallow level. A layer's band edges are calculated apart, in the same functional on a k-mesh, and lined up by the potential at its inner atoms. They are the bulk material's, and lack a thin layer's confinement, though a monolayer's are those of the lone sheet. A crystal's have r²SCAN's shift from spin–orbit coupling, which nothing else has, and a glass's lie in the tails of its bands. No energy has vibrations or temperature.", "known_errors": "Against 10 measured activation energies of H₂'s reaction with dangling bonds and of the H's loss, with zero-point terms, HSE06 was 0.35 eV off on average (16% of their size). That missed our marks, but beat predicting no change between like cases. The others' mean misses were: HISS 0.36 eV (17%), r²SCAN 0.39 eV (18%). At the Si and Ge of a channel, its barriers counted from H₂ in the gas were on average 0.33 eV too low (21%), and its energies to free an H atom 0.48 eV too high (18%). Some of the measured barriers count from H₂ dissolved in the oxide, which could move that first error by 0.1 eV (6%) either way. Those are all in Si, SiGe, SiC or SiO₂, and no other material's, passivant's or step's energy was checked. r²SCAN's anharmonic X–H stretches were on average 2.6% from 12 measured ones, some of them on free surfaces. That failed our check, as it did no better between like cases than predicting no change. Against 10 measured levels of dangling bonds at Si and SiC under SiO₂, HSE06 was 0.58 eV off on average (28% of the gap). That failed our check, as it did no better between like cases than predicting no change. On Si its +1/0 levels were on average 0.31 eV too low (28%), and its 0/−1 levels 0.13 eV too high (12%). On SiC those of a C adatom over a second-layer C, which may not be the measured centre, were 2.01 eV too high (62%). Against 46 measured levels of main-group defects in bulk crystals, placed in the middle of such stacks' channels, HSE06 gave a value for 43, and was 0.13 eV off on average (7% of the gap). That missed our marks, but beat predicting no change between like cases. Against 24 measured levels of transition metals placed likewise, HSE06 was 0.18 eV off on average (13% of the gap). That passed our check. Against 9 measured levels in insulators, which are less surely assigned, HSE06 gave a value for 7, and was 0.54 eV off on average (8% of the insulator's calculated gap), mostly too low. That missed our marks, but beat predicting no change between like cases. Against 36 measured valence offsets at insulators, HSE06 was 0.73 eV off on average (36% of their size), mostly too low. That missed our marks, but beat predicting no change between like cases. HSE06's isotropic hyperfine couplings were a median of 22% from 9 measured ones. That missed our marks, but beat predicting no change between like cases. This stack's HSE06 barrier for holes from Ge into amorphous GeO₂, as a mean over its interfaces, is 0.71 eV (18%) under the median of 3 laboratories' measurements, which span 0.9 eV. A 4×4 k-mesh moved r²SCAN's formation energies of seven defects by up to 0.03 eV (about 1%) in a stack on Si that is 12 Å wide, and a Si vacancy's by 0.18 eV (about 5%) in one of 11 Å. The search for forms had one round unless the method says two, and it can miss a lower one, above all in a glass. After one round, a harder search put some charge over 0.1 eV lower in r²SCAN in 18 of 70 random defects, by 0.55 eV on average (19% of those formation energies) and up to 1.3. After two, a third round did so in 8 of 50 others, by 0.47 eV on average (23% of those formation energies) and up to 1.0. A state with fewer than two unpaired electrons had our DFT code's light search for lower electronic states, and its standard one lowered none of 180 such states. In 139 defects, VASP's r²SCAN levels on the same structures differed by 0.02 eV on average (0.8% of the first layer's HSE06 gap). In 73 cases drawn at random, a wider search from another seed found a passivated form over 0.1 eV lower in r²SCAN for 21, by up to 3.44 eV (74% of its binding energy). In 69 cases, VASP's r²SCAN binding energy on the same structures differed by 0.03 eV on average (0.5%).", "notes": ["The stack was built round an H atom at this site, so a larger passivant may have less room than one that was there as the insulator grew.", "In each charge the search preferred forms in which the passivant stays as a cap on that atom. One with other bonds can be lower.", "Bare: The defect may have further levels in its own layer's wider gap, since a charge whose orbital lies in the bands of Ge can't be kept on it here.", "With the passivant: No other charge was run, as no form had an orbital at the defect that could take one in that range. This cell can't show a shallow level.", "With the passivant: The defect may have further levels in its own layer's wider gap, since a charge whose orbital lies in the bands of Ge can't be kept on it here."], "conventions": "Edges, levels and orbitals count from each functional's own valence edge of Ge, where that layer comes nearest to the bare defect. A built-in field makes that edge vary with depth, which moves any energy that changes the charge. A binding energy is what it takes to remove the passivant, and a reaction energy is negative where passivation gives energy off. An energy at an edge or at mid-gap has the Fermi level there in Ge, and each defect in its lowest held charge. Atoms keep their numbers in the clean stack, added ones follow those, and z runs across the layers. Each near atom is at its periodic image nearest the defect, so a bond may cross the cell's edge. An IAO charge is an atom's charge in our DFT code's intrinsic atomic orbitals.", "band_edges_eV": {"HSE06": {"Ge": {"valence": 0.0, "conduction": 0.67}, "amorphous GeO₂": {"valence": -3.24, "conduction": 1.94}}, "HISS": {"Ge": {"valence": 0.0, "conduction": 0.93}, "amorphous GeO₂": {"valence": -3.73, "conduction": 2.55}}, "TASK": {"Ge": {"valence": 0.0, "conduction": 0.73}, "amorphous GeO₂": {"valence": -2.82, "conduction": 2.41}}, "r²SCAN": {"Ge": {"valence": 0.0, "conduction": 0.26}, "amorphous GeO₂": {"valence": -2.56, "conduction": 1.38}}, "G₀W₀ from HSE06, in the bulk crystal, on HSE06's scale, with no like correction to the defect's levels": {"known_error": "G₀W₀'s edges aren't shown to be better than the hybrids'.", "Ge": {"valence": -0.51, "conduction": 0.27}}}, "binding_energy_eV": {"against a free OH radical": {"with both in charge 0": {"HSE06": 4.2, "HISS": 4.34, "r²SCAN": 4.32}, "at the valence edge": {"HSE06": 3.59, "HISS": 3.59, "r²SCAN": 4.01}, "at mid-gap": {"HSE06": 3.92, "HISS": 4.06, "r²SCAN": 4.14}, "at the conduction edge": {"HSE06": 3.92, "HISS": 4.07, "r²SCAN": 4.19}}}, "reaction_energy_at_mid-gap_eV": {"exchanging atoms with O₂ molecules and H₂ molecules": {"HSE06": -3.53, "HISS": -3.83, "r²SCAN": -3.69}, "from H₂O, giving off 1/2 H₂": {"HSE06": -0.92, "HISS": -1.07, "r²SCAN": -1.2}}, "effect on the gap of Ge": {"bare, it has a deep level in the gap; with the passivant, it is neutral across the gap": ["HSE06", "HISS", "r²SCAN"]}, "lowest_held_charges_as_the_Fermi_level_rises_through_that_gap": {"bare": {"HSE06": ["+1", "−1"], "HISS": ["+1", "−1"], "TASK": ["+1", "0", "−1"], "r²SCAN": ["+1", "−1"]}, "passivated": {"HSE06": ["0"], "HISS": ["0"], "r²SCAN": ["0"]}}, "charge_transition_levels_eV": {"bare": {"+1/0, which are never the lowest together in HSE06": {"HSE06": 0.62, "HISS": 0.75, "TASK": 0.18, "r²SCAN": 0.31}, "+1/−1": {"HSE06": 0.5, "HISS": 0.7, "TASK": 0.22, "r²SCAN": 0.22}, "0/−1, which are never the lowest together in HSE06": {"HSE06": 0.38, "HISS": 0.66, "TASK": 0.26, "r²SCAN": 0.14}}, "passivated": "No deep level was found."}, "agreement_of_the_functionals": {"spread_of_the_binding_energy_at_mid-gap": "0.22 eV, or 6% of HSE06's binding energy", "all_give_the_reaction_with_the_elements_one_sign": true, "all_give_one_effect_on_the_gap": true}, "bare_at_mid-gap_in_HSE06": [{"charge": "+1", "net_spin_moment_mu_B": 0, "atoms": [{"atom": "Ge99", "bonds_angstrom": {"O133": 1.722, "O165": 1.762, "O138": 1.945, "Ge96": 2.444}, "bond_angles_degrees": [83.7, 103.8, 105.9, 112.7, 117.7, 128.2], "iao_charge": 1.19, "iao_charge_in_the_clean_stack": 0.96}], "new_bonds_angstrom": {"Ge99–O138": 1.94}, "largest_move_of_a_host_atom_angstrom": {"within 5 Å": 1.14, "beyond": 1.03}, "included_correction_for_periodic_images_eV": 0.05}], "passivated_in_HSE06": [{"charge": "0", "net_spin_moment_mu_B": 0, "atoms": [{"atom": "O193", "bonds_angstrom": {"H194": 0.967, "Ge99": 1.753}, "bond_angles_degrees": [112.4], "iao_charge": -0.79}, {"atom": "H194", "bonds_angstrom": {"O193": 0.967}, "iao_charge": 0.4}, {"atom": "Ge99", "bonds_angstrom": {"O193": 1.753, "O133": 1.756, "O165": 1.762, "Ge96": 2.436}, "bond_angles_degrees": [97.7, 104.6, 105.8, 110.7, 115.9, 121.1], "iao_charge": 1.25, "iao_charge_in_the_clean_stack": 0.96}], "new_bonds_angstrom": {"Ge99–O193": 1.75, "O193–H194": 0.97}, "largest_move_of_a_host_atom_angstrom": {"within 5 Å": 0.18, "beyond": 0.1}, "included_correction_for_periodic_images_eV": 0.0, "near_atoms_angstrom": {"O193": [-0.28, 0.14, 0.45], "H194": [0.61, 0.41, 0.71], "Ge99": [-0.32, -0.55, -1.16], "O165": [1.34, -1.04, -1.48], "O133": [-1.38, -1.95, -1.06], "O166": [2.13, -1.17, 1.45], "O154": [2.12, 1.97, 0.55], "O135": [-3.15, -0.05, 0.2], "Ge130": [-1.36, -2.99, 0.32], "O140": [0.23, -3.15, 0.99], "Ge96": [-1.61, 0.7, -2.82], "O185": [-0.26, 3.21, 1.04], "Ge108": [1.08, -2.3, 2.26], "Ge115": [-2.9, -0.64, 1.81], "O144": [-2.18, 0.62, 2.74], "O189": [0.14, -1.29, 3.34], "Ge119": [1.18, 3.39, 0.1], "O180": [-2.28, -2.26, 1.63], "O172": [-2.69, 1.8, -1.91], "Ge126": [1.77, -2.16, -2.75], "O138": [0.21, -2.82, -3.2]}}], "hydrogen's_vibrations_in_r²SCAN": {"charge": "0", "stretches_with_only_that_bond's_atoms_moving_per_cm": [{"bond": "O193–H194", "length_angstrom": 0.971, "with_H": {"harmonic": 3677, "anharmonic_fundamental": 3491}, "with_D": {"harmonic": 2677, "anharmonic_fundamental": 2578}}]}, "run_times": ["r²SCAN relaxation in our DFT code, 12 runs (191 to 193 atoms): 68 to 643 s each on 16 vCPUs (AMD EPYC, Intel Xeon).", "search of the defect's forms with the learned potential PET-MAD, 3 runs (191 to 193 atoms): 142 to 283 s each on 16 vCPUs (AMD EPYC).", "r²SCAN single point with a search for lower states in our DFT code, 5 runs (191 to 193 atoms): 164 to 534 s each on 16 vCPUs (AMD EPYC, Intel Xeon).", "r²SCAN rough single points on the proposed forms in our DFT code, 3 runs (191 to 193 atoms): 27 to 177 s each on 16 vCPUs (AMD EPYC, AMD EPYC 9R45, Intel Xeon).", "HSE06 relaxation in our DFT code, 5 runs (191 to 193 atoms): 263 to 614 s each on 32 vCPUs (AMD EPYC, Intel Xeon).", "HSE06 single point with a search for lower states in our DFT code, 4 runs (191 to 192 atoms): 39 to 55 s each on one H200.", "HISS single point with a search for lower states in our DFT code, 4 runs (191 to 192 atoms): 54 to 67 s each on one H200.", "TASK single point with a search for lower states in our DFT code, 4 runs (191 to 192 atoms): 150 to 460 s each on 16 vCPUs (AMD EPYC, Intel Xeon).", "relaxations with a learned potential, and not DFT, 2 runs (193 atoms): 7 to 9 s each on one shared H100.", "HSE06 single point with a search for lower states in our DFT code (193 atoms): 2,314 s on 32 vCPUs (Intel Xeon).", "HISS single point with a search for lower states in our DFT code (193 atoms): 1,101 s on 32 vCPUs (AMD EPYC).", "r²SCAN displacements of hydrogen in our DFT code (193 atoms): 1,044 s on 16 vCPUs (Intel Xeon)."]}